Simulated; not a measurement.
{"formula": "Ca5P8", "space_group": "C2/m", "property": "Bader charges", "method": {"name": "r²SCAN, with Bader's analysis of the density", "program": "our DFT code", "known_error": "In our tests on over 100 crystals, our DFT code's and VASP's mean charges of an element differed by 0.01 e in the median, and by about 0.3 e at most, in perchlorates, where our DFT code's match a calculation with all the electrons."}, "notes": ["Sites are numbered by element in the order of the structure's list, and are given only where an element's atoms differ by 0.05 e or more.", "A Bader charge is not an oxidation state: in a salt it's usually smaller, and in an alloy it also counts how the atoms share the space.", "Our own script averages the atoms' charges, and gives any maximum of the density on a bond between two like atoms of a non-metal or metalloid to those atoms.", "The remaining notes are on the crystal's structure and ground state.", "The gap in r²SCAN is typically 20 to 30% too narrow, by our tests."], "values": {"mean_charges_e": {"Ca": 1.46, "P": -0.91}, "charges_of_unlike_sites_e": {"P1": -1.16, "P2": -0.06, "P3": -1.21}, "mean_basin_volumes_Å3": {"Ca": 14.0, "P": 27.8}}, "structure": {"cell": {"a": 6.911, "b": 11.9, "c": 7.487, "beta": 108.19}, "sites": [["Ca", "2a", 0, 0, 0], ["Ca", "4g", 0, 0.3251, 0], ["Ca", "4h", 0, 0.1654, 0.5], ["P", "4i", 0.2784, 0, 0.7422], ["P", "4i", 0.4474, 0, 0.3367], ["P", "8j", 0.2315, 0.3476, 0.7401]], "relaxed_in": "r²SCAN", "starting_structure": "a calculated one from the Materials Project"}, "ground_state": {"method": "r²SCAN", "program": "our DFT code", "energy_above_hull_meV_per_atom": 0, "magnetic_order": "none"}, "run_times": {"this_property": ["Our DFT code, r²SCAN single point with Bader charges (13 atoms, 160 k-points): 11 s on 16 vCPUs (AMD EPYC)."]}}